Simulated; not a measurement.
{"formula": "RhGaSn3", "space_group": "C2/m", "property": "plasma frequency and Fermi velocity", "method": {"name": "r²SCAN", "program": "The DFT code and BoltzTraP2 26.3.1", "known_error": "In our tests on 28 metals, its plasma frequencies missed the measured ones by 13% in the median and were mostly too high, most of all in the magnets Fe and FeSn, at 1.7 and 2.6 times the measured."}, "notes": ["BoltzTraP2 interpolated the bands from 1910 irreducible k-points. The sums over the Fermi surface are at 300 K, without spin–orbit coupling. The plasma frequency is Drude's, unscreened. All electrons are taken to have one mean free path λ, which isn't calculated. Correlations that make electrons heavier are left out.", "The remaining notes are on the crystal's structure and ground state.", "r²SCAN puts grey tin, the reference for Sn, about 0.1 eV per atom too far below white tin, the metal (against the real difference in Mehl et al., arXiv:2010.07168). So a metal's formation energy can be about 0.1 eV too high for each Sn atom, as our fit to measured intermetallics also finds, with a wide scatter. That changes its energy above the hull only where elemental Sn is a competing phase."], "structure": {"cell": {"a": 10.201, "b": 8.471, "c": 6.477, "beta": 127.51}, "sites": [["Rh", "4i", 0.244, 0, 0.12], ["Ga", "4i", 0.0562, 0, 0.2526], ["Sn", "4i", 0.4295, 0, 0.6658], ["Sn", "8j", 0.2041, 0.1923, 0.7364]], "relaxed_in": "r²SCAN", "starting_structure": "a calculated one from the Alexandria database"}, "values": {"plasma_frequency_eV": 4.54, "rms_fermi_velocity_1e5_m_per_s": 7.08, "resistivity_times_mean_free_path_1e-16_ohm_m2": 17.7, "lowest_plasma_frequency_eV": 4.13, "highest_plasma_frequency_eV": 5.12, "resistivity_times_mean_free_path_along_best_axis_1e-16_ohm_m2": 14.5, "resistivity_times_mean_free_path_along_worst_axis_1e-16_ohm_m2": 20.8}, "ground_state": {"method": "r²SCAN", "program": "dft", "energy_above_hull_meV_per_atom": 122, "magnetic_order": "none"}, "notes_on_the_results": {"notes": ["The plasma frequency is 5.12 eV at 6° from a, 4.30 at 6° from the normal to the ab plane and 4.13 along b, with a root mean square of 4.54. On their own k-mesh, these sums have 0.35 states per eV and atom at the Fermi level.", "The resistivity times λ is 14.5 × 10⁻¹⁶ Ω m² at 4° from a, 19.3 at 4° from the normal to the ab plane and 20.8 along b, with a harmonic mean of 17.7."]}, "run_times": {"this_property": ["r²SCAN single point with band energies, 7 runs (10 atoms, 6×6×6 k-mesh): from 15 s (bands at 320 k-points) to 97 s (bands at 1,910 k-points) on 16 vCPUs, summing to 3.8 min.", "BoltzTraP2, band interpolation and Boltzmann transport, 4 runs (10 atoms, 6 bands): from 5 s (282 irreducible k-points) to 22 s (1,910 irreducible k-points) on 4 vCPUs (AMD EPYC), summing to 42 s.", "Together these used 64 vCPU-minutes."]}}